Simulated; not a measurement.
{"formula": "V2MoPd", "space_group": "P4/mmm", "property": "relaxed structure and formation energy", "method": {"name": "r²SCAN", "program": "dft", "known_error": "On magnetic metals in our tests, it missed measured formation enthalpies by 0.08 eV per atom and volumes by 2% on average. Its competing phases and elements may have used any of our builds. Put on one zero, their energies agreed within 0.13 meV per atom in nine of ten, but about one magnetic run in fifty ended in another state."}, "notes": ["A learned potential took the relaxation's first steps, and DFT finished it. No distortion of lower symmetry was looked for, except any that an order of spins or orbitals brings, so the crystal may be unstable against one.", "The hull is built from a list of measured and predicted phases of these elements, in the same method. Most of those were relaxed by a learned potential and then loosely by DFT, which in a few left the potential's cell as it was.", "In our tests the cohesive energies of 22 transition metals missed by 0.4 eV per atom on average, and a compound carries its elements' errors in proportion.", "The states at the Fermi level are averaged over about 0.1 eV.", "The formation energy is relative to bcc V, bcc Mo and fcc Pd (ferromagnetic in r²SCAN, unlike the real metal; the moments lower that metal by about 10 meV per Pd atom).", "Our list of phases has no other structure of this formula, so none was compared.", "r²SCAN can give a metal moments that are too large, or that the real one lacks, and can choose the wrong order."], "values": {"formation_energy_eV_per_atom": -0.12, "energy_above_hull_meV_per_atom": 75, "cohesive_energy_eV_per_atom": 4.89, "band_gap_eV": 0.0, "states_at_fermi_level_per_eV_per_atom": 0.96, "unenhanced_sommerfeld_coefficient_mJ_per_K2_per_mol_of_atoms": 2.26, "density_g_per_cm3": 8.77, "volume_Å3_per_atom": 14.41, "magnetic_order": "antiferromagnetic", "kind_of_order_is_decided_in_this_method": true, "net_moment_μB_per_formula_unit": 0.0, "dimensions_of_bonding": 3, "is_polar": false, "nearest_neighbours_Å": {"V–Mo": 2.6, "V–Pd": 2.71}, "neighbours": {"V": "4 Mo at 2.60 Å, 4 Pd at 2.71 Å and 6 V (1 at 2.84, 4 at 3.08 and 1 at 3.21 Å)", "Mo": "8 V at 2.60 Å, 2 Pd at 3.03 Å and 4 Mo at 3.08 Å", "Pd": "8 V at 2.71 Å, 2 Mo at 3.03 Å and 4 Pd at 3.08 Å"}, "lowest_mixture_of_other_formulas": [{"formula": "V4Mo5", "space_group": "C2/m", "share_of_atoms": 0.45, "formation_energy_eV_per_atom": -0.135, "structure_is_from": "OQMD"}, {"formula": "V3Pd2", "space_group": "I4/mmm", "share_of_atoms": 0.438, "formation_energy_eV_per_atom": -0.228, "structure_is_from": "OQMD"}, {"formula": "VPd2", "space_group": "Immm", "share_of_atoms": 0.113, "formation_energy_eV_per_atom": -0.314, "structure_is_from": "the Materials Project"}], "energy_above_that_mixture_meV_per_atom": 75}, "structure": {"cell": {"a": 3.085, "c": 6.057}, "sites": [["V", "2g", 0, 0, 0.2346], ["Mo", "1c", 0.5, 0.5, 0], ["Pd", "1d", 0.5, 0.5, 0.5]], "relaxed_in": "r²SCAN", "before_relaxation": {"source": "a calculated one from the Alexandria database", "space_group": "P4/mmm", "cell": {"a": 3.104, "c": 6.068}, "sites": [["V", "2g", 0, 0, 0.2324], ["Mo", "1c", 0.5, 0.5, 0], ["Pd", "1d", 0.5, 0.5, 0.5]]}}, "run_times": {"relaxation_and_ground_state": ["The learned potential PET-OMat, first guess at the structure, which DFT may not use (4 atoms): 12 s on 4 vCPUs (Intel Xeon).", "r²SCAN single point, 5 runs (spin-polarised): from 21 s (4 atoms, 144 k-points) to 4.2 min (8 atoms, 400 k-points, light settings) on 4 vCPUs (Intel Xeon), summing to 14 min.", "r²SCAN single point (8 atoms, 400 k-points, spin-polarised, light settings): 66 s on 16 vCPUs (Intel Xeon).", "r²SCAN relaxation, 2 runs (4 atoms, 648 k-points): 13 s (6 steps) and 29 s (spin-polarised, 5 steps) on 4 vCPUs (Intel Xeon).", "r²SCAN relaxation, 8 runs: from 13 s (8 atoms, 324 k-points, spin-polarised, 5 steps) to 65 s (8 atoms, 1,936 k-points, spin-polarised, 4 steps) on 16 vCPUs (Intel Xeon), summing to 3.3 min.", "r²SCAN single point, 12 runs: from 10 s (4 atoms, 810 k-points, light settings) to 59 s (8 atoms, 400 k-points, spin-polarised, light settings) on 4 vCPUs (Intel Xeon), summing to 5.8 min.", "r²SCAN single point, 3 runs (8 atoms, spin-polarised): from 12 s (400 k-points, light settings) to 45 s (1,936 k-points) on 16 vCPUs (Intel Xeon), summing to 81 s.", "r²SCAN single point with band energies (8 atoms, 1,936 k-points, bands at 196 k-points, spin-polarised): 37 s on 16 vCPUs (Intel Xeon).", "Together these used 3.1 vCPU-hours."]}}